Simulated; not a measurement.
{"formula": "InAlS2", "space_group": "I4/mcm", "property": "band gap", "method": {"name": "HSE06, without phonons or spin–orbit coupling, but for the values that name the coupling", "program": "dft", "known_error": "In our tests HSE06 closed several narrow gaps, of up to 0.3 eV, and an optical one of 0.75 eV. A zero can also be false where the real crystal has a lower symmetry."}, "notes": ["The calculation keeps the crystal's symmetry, so it could miss a gap that needs orbitals or charges to order, or atoms to pair.", "The change that spin–orbit coupling makes to the gap is from HSE06 made self-consistent with it."], "caution": "The crystal's structure or ground state is in some doubt; see the notes after the results.", "values": {"band_gap_eV": 0.0, "band_gap_with_spin_orbit_eV": 0.0}, "structure": {"cell": {"a": 7.907, "c": 5.841}, "sites": [["In", "4c", 0, 0, 0], ["Al", "4b", 0, 0.5, 0.25], ["S", "8h", 0.1539, 0.6539, 0]], "relaxed_in": "r²SCAN", "starting_structure": "a calculated one from the Open Quantum Materials Database"}, "ground_state": {"method": "r²SCAN", "program": "dft", "energy_above_hull_meV_per_atom": 0, "band_gap_eV": 0.0, "magnetic_order": "none"}, "notes_on_the_results": {"notes": ["The bands touch, cross or nearly do, so any gap is under 0.05 eV.", "The band edges aren't followed once the gap has closed, so how far the bands overlap or have crossed is unknown.", "With the coupling, the bands touch or nearly do, so any gap is under 0.05 eV.", "The remaining notes are on the crystal's structure and ground state.", "The ground state's bands, in r²SCAN, touch or overlap only slightly, and that functional can close a real gap."]}, "run_times": {"this_property": ["HSE06 single point with band energies (8 atoms, 5×5×5 k-mesh, bands at 3 k-points): 15 s on 16 vCPUs (AMD EPYC).", "r²SCAN+SOC single point with band energies (8 atoms, 192 k-points, with a search for the band edges over many further k-points): 9 s on 16 vCPUs (AMD EPYC).", "HSE06+SOC single point with band energies (8 atoms, 5×5×5 k-mesh, bands at 2 k-points): 85 s on 16 vCPUs (AMD EPYC).", "Together these used 29 vCPU-minutes."]}}